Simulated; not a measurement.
{"formula": "TiTa4W5", "space_group": "P4/mmm", "property": "Bader charges", "method": {"name": "r²SCAN, with Bader's analysis of the density", "program": "our DFT code", "known_error": "In our tests on over 100 crystals, our DFT code's and VASP's mean charges of an element differed by 0.01 e in the median, and by about 0.3 e at most, in perchlorates, where our DFT code's match a calculation with all the electrons."}, "notes": ["Sites are numbered by element in the order of the structure's list, and are given only where an element's atoms differ by 0.05 e or more.", "A Bader charge is not an oxidation state: in a salt it's usually smaller, and in an alloy it also counts how the atoms share the space.", "Our own script averages the atoms' charges, and gives any maximum of the density on a bond between two like atoms of a non-metal or metalloid to those atoms.", "Electrons between the atoms, as in an electride, count as an atom's unless the density has a maximum there.", "The values leave out spin–orbit coupling."], "values": {"mean_charges_e": {"Ti": 1.19, "Ta": 0.68, "W": -0.78}, "charges_of_unlike_sites_e": {"W1": -0.7, "W2": -0.92, "W3": -0.69}, "mean_basin_volumes_Å3": {"Ti": 10.0, "Ta": 14.7, "W": 19.5}}, "structure": {"cell": {"a": 3.218, "c": 16.069}, "sites": [["Ti", "1a", 0, 0, 0], ["Ta", "2g", 0, 0, 0.1975], ["Ta", "2g", 0, 0, 0.3993], ["W", "1d", 0.5, 0.5, 0.5], ["W", "2h", 0.5, 0.5, 0.0978], ["W", "2h", 0.5, 0.5, 0.2983]], "relaxed_in": "r²SCAN", "starting_structure": "a calculated one from the Alexandria database"}, "ground_state": {"method": "r²SCAN", "program": "our DFT code", "energy_above_hull_meV_per_atom": 55, "magnetic_order": "none"}, "run_times": {"this_property": ["Our DFT code, r²SCAN single point with Bader charges (10 atoms, 512 k-points): 49 s on 4 vCPUs (AMD EPYC)."]}}